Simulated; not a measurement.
{"property": "core-level binding energies and their shifts (XPS)", "surface": "amorphous HfO₂ with 6.7 F per nm²", "species": "AlCl3 (aluminium trichloride), adsorbed whole. Its Al is bonded to 1 F of the surface; 2 of its Cl are each bonded to 1 Hf of the surface.", "structure_from": "r²SCAN+rVV10 in our DFT code relaxed it, after a search with a learned potential. It's the lowest structure found in which the adsorbate stays whole, and its reactions, which may lead lower, weren't searched for. In that functional it lies at -2.34 eV from the clean slab and the free adsorbate.", "series": ["Core levels after adsorption of the methylaluminium chlorides on amorphous HfO₂ with 6.7 F per nm², changing the number of Cl", "Core levels after adsorption of compounds of Al on amorphous HfO₂ with 6.7 F per nm², changing the ligands", "Core levels after adsorption of AlCl3 on amorphous HfO₂, changing how the surface is ended"], "slab": "The slab was cut from a glass that the learned potential PET-MAD-S 1.6 quenched from the melt, and that r²SCAN+rVV10 relaxed to zero stress. Its lower part is held, and carries three split water molecules. That potential placed the water, and annealed the slab, and r²SCAN+rVV10 then chose among several forms. The top's F atoms took the places of the hydroxyls from four split water molecules. Here its cell has 55 O, 28 Hf, 8 F, 6 H, Al and 3 Cl in all, on 1.19 nm², which makes 0.84 of the added species per nm². This is one patch of 1.2 nm² of one glass, whose sites differ from each other and from other patches'. The clean face is metastable, as a rearranged form of a slab of 97 atoms lies about 0.3 eV lower in r²SCAN+rVV10.", "definition": "A binding energy is the energy that takes one electron out of that atom's core shell, with the other electrons relaxed and the nuclei held, as in the main line of an X-ray photoelectron spectrum (XPS). It counts from the clean face's vacuum level, with the substrate's own lines held where they are on the clean face, as spectra are aligned in practice. A measured spectrum counts from the sample's Fermi level, and so lies several eV lower, so it's the distances between the lines here, the substrate's included, that compare with one. A shift is this line less the other, so that a positive one is a higher binding energy. Its initial-state part is the change in the depth of the shell's Kohn–Sham level without a hole, and its final-state part is the rest, which is negative where the hole is better screened. Satellites, multiplets and vibrations are left out.", "method": "Plane-wave PAW DFT in VASP 6.6.1, in r²SCAN, HSE06 and PBEsol, all on that one structure, with a cutoff of 450 eV, real-space projectors, Gaussian smearing of 0.05 eV, the Γ point, and the Coulomb kernel cut off across the vacuum. The PAW files are O, Hf_sv_GW, F, H, Al_GW and Cl_GW. Each energy is the difference of two self-consistent total energies, with and without the hole (ΔSCF). The hole is spherical and has no spin, and the rest of the core is frozen. The runs have no spin. The electron leaves the slab. Our own classical correction turns the thin slab, with a hole in every cell, into a thick solid with one hole. It treats the hole as a charge in a layered dielectric (after Komsa and Pasquarello, Phys. Rev. Lett. 110, 095505, 2013), whose permittivity is the slab's own answer to a field in r²SCAN. With a hole the bands' fillings are held, with few or no empty bands, so VASP's warnings of too few bands and of their order are expected. The energy is minimised until a step gains under 3 meV, or for at most 16 steps (twice, if those still gain over 30), in PBEsol from the ground state's orbitals, and then in each other functional from the last one's. That aims at the state which grows out of the ground state, though where the hole pulls an empty level down, electrons can drift into it. Charges are Bader's, from critic2, and count the hole's own. They're only a rough guide to a shift, since a hole makes its atom's basin swell, and the border between two atoms of one element moves easily. So a species' gain of Bader electrons overstates what the hole draws from the slab, most of all where its atom is bonded to the surface. A bond here is a distance within about 0.4 Å of the sum of two covalent radii.", "scale": "The calculation gives only differences, so each functional is made to match one measured line of each element, which no shift depends on: Al 2p3/2 at 72.7 eV from the Fermi level in aluminium (as given by Preobrajenski et al., 2021), with HSE06 made to match r²SCAN on AlCl3 gas instead; Cl 2p3/2 at 207.39 eV in HCl gas (as given by Beach, 1985); Hf 4f7/2 at 14.2 eV from the Fermi level in hafnium (as given by the X-Ray Data Booklet), with HSE06 made to match r²SCAN on HfCl4 gas instead; F 1s at 694.31 eV in HF gas (as given by Beach, 1985); O 1s at 539.9 eV in H2O gas (as given by Ozaki et al., 2016). ", "known_errors": "Our lab check was on OH, water and small molecules on oxides, half of them on TiO₂. r²SCAN missed 14 measured shifts between two lines of one element in one sample by 0.30 eV on average, or 11% of their mean size (HSE06 by 0.31 eV and PBEsol by 0.29 eV), and by 1.1 at most, and had the right sign in 14 of the 14 of 0.2 eV or more. It missed 4 distances between lines of unlike elements by 0.34 eV on average, or 0.16% (HSE06 by 0.26 eV and PBEsol by 0.53 eV), and by 0.5 at most. That met our own marks. It had no case like this one, with such a species on this sort of substrate, so these values' errors may be larger. A transition metal's own line in a compound is less sure: r²SCAN missed 6 measured shifts of Ti, Cr, Fe and Co between gases by 0.45 eV on average, or 18% (HSE06 by 0.30 eV). The scale of Al and Hf is set in a metallic crystal, and carries over to other materials less well. On such scales r²SCAN's binding energies of gases were off from measurements by -0.1 to +0.1 eV for Sn, -1.2 to -0.3 eV for Ti, -1.1 to -0.3 eV for Cr, +0.3 to +0.4 eV for Fe and +0.2 to +0.9 eV for Co (at most 0.3%), and no other element was tested. A distance between such a line and another element's has that error too, and shifts between like compounds should be surer. On the molecules by which we chose the PAW files, r²SCAN's shifts differed on average from those of all-electron PySCF, whose whole core relaxes, by 0.15 eV for Al (6%; 6 molecules; 0.09 eV in the final-state part alone), 0.09 eV for Cl (3%; 7 molecules; 0.03 eV in the final-state part alone), 0.04 eV for Hf (2%; 3 molecules; 0.25 eV in the final-state part alone), 0.03 eV for F (3%; 8 molecules; 0.01 eV in the final-state part alone) and 0.03 eV for O (2%; 8 molecules; 0.05 eV in the final-state part alone). In tests on a few insulators and semiconductors, a line moved by 0.03 eV on average and 0.16 at most with the holes twice as far apart, at the same coverage (21 holes, in PBEsol); by 0.03 eV on average and 0.10 at most with a thicker slab (9 holes, in PBEsol); by 0.01 eV on average and 0.08 at most with a finer k-mesh (15 holes, in PBEsol); by 0.03 eV on average and 0.13 at most with a cutoff of 600 eV and exact projectors (9 holes, in r²SCAN). Between our thin slabs of one compound, the distance of the substrate's own lines from each other varies by up to about 0.4 eV (0.7 in SrTiO₃). No shift of a surface species from a free molecule was checked against measurements, and such a one also has the error of the face's vacuum level. The lines are for this coverage, and include the field of the species in the other cells. In three PBEsol tests outside metals, a quarter of the coverage moved a line by 0.14 to 0.37 eV, or 14 to 27% of the species' change to the vacuum level. A line also depends on its structure: bonds 0.02 Å shorter moved one molecule's Hf 4f by 0.22 eV.", "substrate": {"about": "Its own lines are of a hole on one atom near the clean slab's middle, which is only 7 Å under its outermost atoms, moved by their initial-state shifts to the mean of that element's atoms there.", "binding_energy_eV": {"Hf 4f7/2": {"r²SCAN": 21.88, "HSE06": 21.89, "PBEsol": 21.55}, "O 1s": {"r²SCAN": 535.63, "HSE06": 535.63, "PBEsol": 535.78}}, "standard_deviation_of_those_atoms'_levels_in_r²SCAN_eV": {"Hf": 0.26, "O": 0.31}, "electronic_permittivity_in_the_slab's_middle_in_r²SCAN": 4.3, "change_of_the_vacuum_level_from_the_clean_face's_in_r²SCAN_eV": 0.06}, "lines": [{"line": "Al 2p3/2", "atom": "Al1", "which_is": "Al in AlCl3, bonded to 3 Cl, and to F of the surface", "atoms_like_it_with_itself": 1, "bond_lengths_ang": {"Cl": [2.08, 2.15, 2.17], "surface F": [1.74]}, "height_over_the_clean_face's_outermost_heavy_atom_ang": -0.5, "binding_energy_eV": {"r²SCAN": 81.79, "HSE06": 81.79, "PBEsol": 81.46}, "shifts": [{"from": "free AlCl3's Al bonded to 3 Cl", "eV": {"r²SCAN": -0.85, "HSE06": -0.85, "PBEsol": -0.95}, "initial-state_part_in_r²SCAN_eV": 0.2, "final-state_part_in_r²SCAN_eV": -1.05}], "in_r²SCAN": {"bader_charge_without_and_with_the_hole_e": [2.42, 2.67], "species'_gain_of_bader_electrons_with_the_hole": 0.16, "correction_for_the_hole's_images_already_included_eV": 2.83}}, {"line": "Cl 2p3/2", "atom": "Cl2", "which_is": "Cl in AlCl3, bonded to Al, and to Hf of the surface", "atoms_like_it_with_itself": 2, "bond_lengths_ang": {"Al": [2.15], "surface Hf": [2.77]}, "height_over_the_clean_face's_outermost_heavy_atom_ang": 0.0, "binding_energy_eV": {"r²SCAN": 205.91, "HSE06": 205.95, "PBEsol": 205.86}, "shifts": [{"from": "free AlCl3's Cl bonded to Al", "eV": {"r²SCAN": -0.52, "HSE06": -0.48, "PBEsol": -0.58}, "initial-state_part_in_r²SCAN_eV": 0.69, "final-state_part_in_r²SCAN_eV": -1.21}], "in_r²SCAN": {"bader_charge_without_and_with_the_hole_e": [-0.75, 0.03], "species'_gain_of_bader_electrons_with_the_hole": 0.14, "correction_for_the_hole's_images_already_included_eV": 2.85}}, {"line": "Cl 2p3/2", "atom": "Cl3", "which_is": "Cl in AlCl3, bonded to Al", "atoms_like_it_with_itself": 1, "bond_lengths_ang": {"Al": [2.08]}, "height_over_the_clean_face's_outermost_heavy_atom_ang": 0.5, "binding_energy_eV": {"r²SCAN": 205.61, "HSE06": 205.63, "PBEsol": 205.56}, "shifts": [{"from": "free AlCl3's Cl bonded to Al", "eV": {"r²SCAN": -0.82, "HSE06": -0.8, "PBEsol": -0.88}, "initial-state_part_in_r²SCAN_eV": 0.14, "final-state_part_in_r²SCAN_eV": -0.96}], "in_r²SCAN": {"bader_charge_without_and_with_the_hole_e": [-0.78, 0.06], "species'_gain_of_bader_electrons_with_the_hole": 0.09, "correction_for_the_hole's_images_already_included_eV": 2.96}}, {"line": "Hf 4f7/2", "atom": "Hf4", "which_is": "surface Hf bonded to 5 O and F, and to Cl of the species", "atoms_like_it_with_itself": 1, "bond_lengths_ang": {"O": [1.96, 2.03, 2.07, 2.14, 2.38], "F": [2.24], "species Cl": [2.78]}, "height_over_the_clean_face's_outermost_heavy_atom_ang": -3.4, "binding_energy_eV": {"r²SCAN": 22.5, "HSE06": 22.51, "PBEsol": 22.12}, "shifts": [{"from": "the substrate's own line", "eV": {"r²SCAN": 0.61, "HSE06": 0.63, "PBEsol": 0.56}, "initial-state_part_in_r²SCAN_eV": 0.59, "final-state_part_in_r²SCAN_eV": 0.02}], "in_r²SCAN": {"bader_charge_without_and_with_the_hole_e": [2.61, 2.75], "correction_for_the_hole's_images_already_included_eV": 2.4}}, {"line": "F 1s", "atom": "F5", "which_is": "surface F bonded to Hf, and to Al of the species", "atoms_like_it_with_itself": 1, "bond_lengths_ang": {"Hf": [2.24], "species Al": [1.74]}, "height_over_the_clean_face's_outermost_heavy_atom_ang": -2.2, "binding_energy_eV": {"r²SCAN": 692.47, "HSE06": 692.4, "PBEsol": 692.32}, "in_r²SCAN": {"bader_charge_without_and_with_the_hole_e": [-0.85, -0.06], "correction_for_the_hole's_images_already_included_eV": 2.63}}, {"line": "Hf 4f7/2", "atom": "Hf6", "which_is": "surface Hf bonded to 3 O and 3 F, and to Cl of the species", "atoms_like_it_with_itself": 1, "bond_lengths_ang": {"O": [1.95, 2.03, 2.03], "F": [2.19, 2.21, 2.22], "species Cl": [2.77]}, "height_over_the_clean_face's_outermost_heavy_atom_ang": -2.7, "binding_energy_eV": {"r²SCAN": 22.68, "HSE06": 22.71, "PBEsol": 22.28}, "shifts": [{"from": "the substrate's own line", "eV": {"r²SCAN": 0.79, "HSE06": 0.82, "PBEsol": 0.73}, "initial-state_part_in_r²SCAN_eV": 0.64, "final-state_part_in_r²SCAN_eV": 0.15}], "in_r²SCAN": {"bader_charge_without_and_with_the_hole_e": [2.67, 2.83], "correction_for_the_hole's_images_already_included_eV": 2.46}}], "agreement_of_the_functionals": {"shifts_whose_sign_they_agree_on": 5, "shifts_whose_sign_they_disagree_on": 0, "their_mean_span": "0.09 eV, or 12% of the shifts' mean size"}, "clean_face's_top_atoms'_binding_energies_in_r²SCAN_eV": ["F bonded to 2 Hf, 1.6 Å deep: 691.22", "Hf bonded to 5 O and F, 3.2 Å deep: 22.53", "F bonded to Hf, 0.0 Å deep: 690.53", "Hf bonded to 6 O and F, 3.5 Å deep: 22.35", "Hf bonded to 5 F and O, 1.8 Å deep: 23.44", "Hf bonded to 3 O and 4 F, 2.7 Å deep: 22.87", "Hf bonded to 4 O and 2 F, 3.4 Å deep: 22.77"], "structure": {"about": "In Å, with z along the outward normal. The atoms with lines are numbered, and the rest of the species and the slab's nearest atoms follow.", "cell_ang": [[11.045, 0.0, 0.0], [-0.301, 10.819, 0.0], [0.0, 0.0, 24.0]], "atoms": ["Al1 0.00 0.00 0.00", "Cl2 -1.20 1.72 0.47", "Cl3 -0.28 -1.83 0.95", "Hf4 1.46 0.70 -2.94", "F5 -0.23 -0.12 -1.72", "Hf6 -1.84 2.18 -2.19", "Cl 2.04 0.72 -0.21", "O -2.62 3.30 -3.59", "O 0.60 0.14 -4.60", "O -2.00 0.73 -3.61", "O 2.39 2.26 -3.84", "O 0.07 2.32 -2.90", "O 3.47 0.19 -2.86", "F -1.22 4.15 -1.45", "F -3.09 0.49 -1.53", "F -3.58 3.19 -1.26", "O 1.79 -1.65 -3.22", "F -0.62 -3.14 -2.41", "O 6.18 1.71 -3.12", "Hf -4.51 3.84 -3.01", "Hf 4.35 1.57 -4.16", "Hf -3.87 -0.19 -3.40", "Hf 1.29 -1.61 -5.39", "Hf 0.98 3.67 -4.52", "O 0.45 2.31 -5.94", "Hf 4.05 -1.72 -3.39"]}, "run_times": ["the ground state of a slab in VASP, in PBEsol and then r²SCAN and then HSE06, with its answer to a field (101 atoms): 1,842 s on 16 vCPUs (AMD EPYC).", "a core hole of a slab in VASP, in PBEsol and then r²SCAN and then HSE06, 6 runs (101 atoms): 1,039 to 1,990 s each on 16 vCPUs (AMD EPYC, Intel Xeon)."]}